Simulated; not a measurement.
{"formula": "NpB12", "space_group": "Fm-3m", "property": "orbital make-up of the electronic states", "method": {"name": "r²SCAN, with Löwdin's projections of the states", "program": "our DFT code", "known_error": "In our tests on 61 crystals, our DFT code and VASP agreed within 0.05 eV on a centre and 1 point on a share nine times in ten, but another choice of orbitals often changes a share by 10 to 60% of itself, and typically moves a centre by 0.1 eV, or by 0.3 for an early metal's d and 0.7 for a metal's p."}, "notes": ["Our DFT code projects the states on free atoms' orbitals, made orthogonal by Löwdin's method, and our own script averages over energy, so counts and shares are approximate.", "The remaining notes are on the crystal's structure and ground state.", "A partly filled 5f shell has several states in r²SCAN, and a calculation can end in one that is up to 0.1 eV per atom above the lowest, with another gap and another ranking of the magnetic orders. In our tests, r²SCAN's volumes for metals with moments on uranium, plutonium or americium ran from 6% too small to 15% too large.", "The ground state's moments on neptunium are the spins alone, without the orbital moments that spin–orbit coupling brings. The real moments on neptunium, and their order, may be quite different, and in many such metals they vanish.", "DFT can miss strong correlation in the 5f bands of neptunium, so the real states at the Fermi level may be quite different.", "r²SCAN can give a metal moments that are too large, or that the real one lacks, and can choose the wrong order."], "values": {"filled_shells": null, "shares_at_the_fermi_level_percent": null}, "structure": {"cell": {"a": 7.484}, "sites": [["Np", "4a", 0, 0, 0], ["B", "48i", 0.5, 0.1691, 0.1691]], "relaxed_in": "r²SCAN", "starting_structure": "a calculated one from the Materials Project"}, "ground_state": {"method": "r²SCAN", "program": "our DFT code", "energy_above_hull_meV_per_atom": 0, "magnetic_order": "ferromagnetic"}, "notes_on_the_results": {"notes": ["A run for this analysis departs from the ground state's: a moment differs by 0.15 μB. So one of the two isn't converged, or they are in different states. For that reason its figures, which follow, don't count as the crystal's values. Filled states per atom, of the shells that this analysis covers, with their centre, and in brackets their mean energies around the 10% and the 90% mark: Np 6d, 2.4 electrons at −4.94 eV (−11.18 to −1.08); Np 5f, 4.0 electrons at −0.81 eV (−2.79 to −0.25); B 2p, 2.3 electrons at −4.82 eV (−10.60 to −1.54). Energies are from the Fermi level, and states are counted down to −12 eV, or −17 for Np 6d and B 2p. A shell may have gaps between its marks, and a little weight in a distant band can pull either one far out. The d shell of Np is wide enough to take in part of its neighbours' states, so its count can be too high. In reality the 5f states of Np are much changed by spin–orbit coupling and by correlation, which are left out, so their figures are only a rough guide.", "A run for this analysis departs from the ground state's: a moment differs by 0.15 μB. So one of the two isn't converged, or they are in different states. For that reason its figures, which follow, don't count as the crystal's values. States at the Fermi level, per eV and per atom of each element: Np 6d 0.180, Np 5f 2.307 and B 2p 0.095. So the states there are 5% Np 6d, 63% Np 5f, 31% B 2p and 1% in other orbitals. The d shell of Np is wide enough to take in part of its neighbours' states, so its share can be too high. All the states, of both spins, per eV and atom: 0.283 at the Fermi level. Below it they average 0.200 over 0.3 eV and 0.308 over 1.5 eV, and above it 0.219 and 0.221. Within 1.5 eV of the Fermi level, and averaged over about 0.1 eV, that density is highest (0.65) at −0.70 eV, and stays above half of that from −0.88 to −0.48 eV. It is lowest (0.14) at −0.25 eV. In reality the 5f states of Np are much changed by spin–orbit coupling and by correlation, which are left out, so their figures are only a rough guide."]}, "run_times": {"this_property": ["Our DFT code, r²SCAN single point with density of states, 2 runs (26 atoms, 15×15×15 k-mesh for the density of states, spin-polarised): 96 s (8×8×8 k-mesh) and 2.8 min (12×12×12 k-mesh) on 16 vCPUs (AMD EPYC)."]}}